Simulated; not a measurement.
{"formula": "CaLa2NpN4", "space_group": "Fmm2", "property": "electric field gradients and quadrupole couplings", "method": {"name": "r²SCAN", "program": "dft", "known_error": "In our tests on 74 crystals, none a known magnet or with a U, 83 quadrupole couplings lay typically 10% from the measured ones, but small ones can be far off, and in four salts with nearly degenerate d orbitals Fe's Mössbauer splittings were mostly 1.6 to 3 times too large."}, "notes": ["The gradients are for atoms at rest. Vzz is the tensor's principal value of largest size. A coupling is the size of eQVzz/h, for the isotope's tabulated quadrupole moment Q (Stone, IAEA, INDC(NDS)-0833, 2021). A site's number counts its element's sites in the structure's order.", "Spin–orbit coupling is left out, which can move the gradients at and beside Np. In our tests it moved some heavy elements' by next to nothing, and Bi's in Bi₂Se₃ by over half.", "The remaining notes are on the crystal's structure and ground state.", "A partly filled 5f shell has several states in r²SCAN, and a calculation can end in one that is up to 0.1 eV per atom above the lowest, with another gap and another ranking of the magnetic orders.", "The ground state's moments on neptunium are the spins alone, without the orbital moments that spin–orbit coupling brings. The real moments on neptunium, and their order, may be quite different, or they may vanish.", "r²SCAN puts the filled 5f levels of neptunium too high and the empty ones too low, so the real gap may be much wider than r²SCAN's.", "With spin–orbit coupling a gap in r²SCAN is usually too narrow, so it needn't be nearer the real one than the gap without.", "r²SCAN can choose the wrong magnetic order, or give one to a crystal that really has none."], "caution": "Some of these results are doubtful; see the notes after them.", "values": {"sites": {"Ca": {"Vzz_1e21_V_per_m2": 3.84, "asymmetry": 0.28, "isotope": "43Ca", "quadrupole_coupling_size_MHz": 3.79, "highest_NQR_line_MHz": 0.806}, "La": {"Vzz_1e21_V_per_m2": -3.77, "asymmetry": 0.76, "isotope": "139La", "quadrupole_coupling_size_MHz": 18.8, "highest_NQR_line_MHz": 3.77}, "Np": {"Vzz_1e21_V_per_m2": null}, "N1": {"Vzz_1e21_V_per_m2": 0.7, "asymmetry": 0.89, "isotope": "14N", "quadrupole_coupling_size_MHz": 0.344, "highest_NQR_line_MHz": 0.335}, "N2": {"Vzz_1e21_V_per_m2": 1.95, "asymmetry": 0.36, "Vzz_axis": "towards a neighbouring Ca", "isotope": "14N", "quadrupole_coupling_size_MHz": 0.964, "highest_NQR_line_MHz": 0.809}}}, "structure": {"cell": {"a": 7.302, "b": 10.283, "c": 7.306}, "sites": [["Ca", "4a", 0, 0, 0], ["La", "8b", 0.25, 0.25, 0.2445], ["Np", "4a", 0, 0, 0.4864], ["N", "8c", 0, 0.2211, 0.4991], ["N", "8d", 0.2339, 0, 0.2812]], "relaxed_in": "r²SCAN", "starting_structure": "a calculated one from the Alexandria database"}, "ground_state": {"method": "r²SCAN", "program": "dft", "energy_above_hull_meV_per_atom": 40, "magnetic_order": "ferromagnetic", "kind_of_order_is_decided_in_this_method": false}, "notes_on_the_results": {"notes": ["In 10²¹ V/m², Vzz comes out as −38.0 (asymmetry 0.32) at Np. That isn't given as a value, since the f shell may be partly filled, and this calculation can't be relied on for which of its orbitals are filled.", "By Löwdin's projections, N1's p orbital along the axis of Vzz holds 1.37 electrons, and the two across it 1.38 each on average; N2's p orbital along the axis of Vzz holds 1.37 electrons, and the two across it 1.38 each on average. These counts move charge from anions to cations, so they compare only between sites with like neighbours, and to about 0.03 electron. In our tests an imbalance of under 0.2 electron followed the gradient poorly.", "The gradients are those of the magnetic state, whose order, uneven filling of the orbitals or slight distortion can give a site a gradient or an asymmetry that the structure's symmetry forbids. Where it makes a site's atoms differ, the largest is given. Vzz runs from +0.13 to +0.70 at N1 and from −3.77 to −3.55 at La. An NQR line leaves out the hyperfine field of that order, which would split it.", "Where the asymmetry is near 1, Vzz's sign and axis say little.", "The remaining notes are on the crystal's structure and ground state.", "The magnetic order is undecided, since an order that lay near or below parallel spins in rougher runs has no final run on this structure.", "A distortion to a lower symmetry shifts atoms by up to 0.04 Å, which is averaged out in the structure that is given."]}, "run_times": {"this_property": ["r²SCAN single point with electric field gradients (16 atoms, 140 k-points, spin-polarised): 3.3 min on 16 vCPUs (Intel Xeon).", "r²SCAN single point (16 atoms, 140 k-points, spin-polarised): 3.3 min on 16 vCPUs (Intel Xeon).", "Together these used 1.8 vCPU-hours."]}}